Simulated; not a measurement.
{"material": "amorphous Si₇₀B₃₀ oxynitride with 9% N", "family": "silicate glasses and oxynitrides", "design": {"base": "Si", "second": "B", "second_percent": 30, "third": null, "third_percent": 0, "fourth": null, "fourth_percent": 0, "nitrogen": 9}, "nominal_atomic_percent": {"B": 10.83, "N": 5.75, "O": 58.15, "Si": 25.27}, "method": "One cell of this glass, which learned potentials quenched from the melt and DFT then relaxed. One cell's values scatter about the glass's. Springs kept the hot anions from pairing. So fast a quench leaves more disorder than a real glass has, and the composition may really crystallise or unmix. VASP then calculated the cells in r²SCAN+rVV10 at one k-point, without spin. A cell counts as relaxed if no force is over 0.15 eV/Å. A learned potential proposes how the ions follow a strain or a field, and directions in which it slides are pinned. That can leave one cell's modulus a fifth too high. The moduli are Voigt's averages, an upper bound. Neighbours are counted within 1.32 times the cation's usual distance to its three nearest anions, and their means are over the cations. The mean bond length averages each kind of bond's median. The formation energy is from the elements' crystals and molecules, whose runs had their own cutoff and k-meshes, with no correction. The electrons' responses are plain r²SCAN's. The spectrum is of independent electrons on a finer mesh, with the empty bands raised by HSE06's shift. Tauc's line is fitted where α is 30,000 to 200,000 per cm, and no gap is given where it ends well below the cells' lowest transitions. The index is at 633 nm, from ε∞ in a finite field, with that spectrum's dispersion.", "check_against_measurements": {"summary": "Against measurements on dense films and bulk glasses of oxides and oxynitrides, this method's mean error, and its root-mean-square error in a change, were: density 1% low and 5% (45 cases); Young's modulus 18% low and 21% (29 cases); index 1% high and 3% (34 cases); dielectric constant κ 3% low and 37% (76 cases); Tauc gap 13% low and 23% (31 cases, and 1 with no value). Over amorphous materials of all sorts, they were 1% high and 2% for 50 bond lengths, and 1% high and 13% for 53 coordination numbers. No formation energy or thermal conductivity was compared.", "properties": {"density": {"bar": "met", "least_change_taken_as_resolved": "12%"}, "Young's modulus": {"bar": "missed, with an error in a change of 21% (23% among films), against a bar of 11% and 64% for predicting no change", "least_change_taken_as_resolved": "26%"}, "refractive index": {"bar": "missed, with an error in a change of 4.1% among films, against a bar of 3.5% and 19% for predicting no change", "least_change_taken_as_resolved": "7%"}, "dielectric constant κ": {"bar": "missed, with an error in a change of 37% (45% among films), against a bar of 15% and 90% for predicting no change", "least_change_taken_as_resolved": "57%"}, "Tauc gap": {"bar": "missed, with an error in a change of 23%, against a bar of 9% and 39% for predicting no change", "least_change_taken_as_resolved": "26%"}, "mean bond length": {"bar": "missed, with an error in a change of 2.7% among films, against a bar of 2% and 22% for predicting no change", "least_change_taken_as_resolved": "4%"}, "mean coordination number": {"bar": "missed, with an error in a change of 13% (15% among films), against a bar of 10% and 69% for predicting no change", "least_change_taken_as_resolved": "17%"}}}, "atoms_in_the_cell": {"B": 12, "N": 6, "O": 59, "Si": 25}, "density_g_per_cm3": 2.045, "youngs_modulus_gpa": 46.151, "mean_coordination": 3.649, "mean_bond_length_angstrom": 1.566, "formation_energy_ev_per_atom": -2.605, "bulk_modulus_gpa": 35.822, "shear_modulus_gpa": 17.954, "failures": [], "structure_from_the_learned_potential": {"cubic_cell_side_angstrom": 11.436, "positions_angstrom": {"B": [[5.931, 1.333, 1.962], [5.07, 3.137, 7.919], [7.846, 5.448, 8.794], [2.987, 10.213, 7.779], [7.857, 5.302, 4.643], [7.701, 7.161, 9.554], [7.257, 11.315, 0.449], [2.689, 1.02, 11.398], [1.134, 4.177, 6.17], [10.385, 0.186, 3.616], [5.93, 1.434, 6.29], [1.506, 7.192, 0.134]], "N": [[8.649, 6.074, 9.85], [10.44, 1.202, 0.252], [0.555, 5.243, 5.314], [6.185, 2.297, 7.461], [11.057, 2.669, 9.354], [10.825, 11.421, 9.157]], "O": [[4.43, 3.969, 7.051], [1.258, 10.001, 5.362], [3.046, 0.006, 0.808], [2.848, 10.971, 3.417], [6.218, 7.781, 2.41], [9.924, 10.779, 2.678], [4.202, 9.311, 1.813], [0.288, 10.245, 11.428], [9.169, 5.239, 5.059], [5.997, 2.575, 2.561], [7.288, 6.558, 4.509], [4.694, 3.078, 9.216], [0.304, 0.364, 3.765], [8.736, 1.76, 8.611], [8.52, 10.218, 8.287], [1.187, 7.63, 6.534], [8.499, 2.554, 6.195], [3.461, 2.159, 11.324], [1.567, 0.927, 10.642], [0.715, 4.102, 7.458], [6.962, 6.497, 8.544], [0.867, 9.408, 2.822], [5.019, 7.419, 11.388], [9.77, 8.811, 0.899], [7.148, 4.176, 4.336], [9.446, 3.884, 11.175], [3.1, 5.868, 5.794], [11.294, 5.213, 9.75], [10.152, 8.905, 9.713], [3.903, 9.534, 6.972], [7.352, 11.031, 10.55], [10.742, 3.076, 4.905], [7.547, 8.408, 10.008], [5.921, 1.888, 5.025], [10.702, 1.345, 6.839], [0.522, 7.76, 10.864], [1.841, 7.322, 4.029], [8.442, 6.297, 2.252], [7.677, 10.399, 1.369], [2.52, 6.563, 10.922], [5.984, 9.955, 8.598], [4.509, 3.994, 4.391], [10.53, 4.729, 2.907], [10.756, 9.446, 7.149], [10.417, 6.057, 0.607], [5.097, 0.358, 2.444], [2.228, 3.458, 5.747], [1.704, 9.864, 7.935], [1.514, 7.237, 1.484], [7.914, 4.244, 8.207], [10.828, 7.243, 2.981], [8.438, 8.725, 3.222], [3.974, 6.494, 1.831], [9.509, 0.821, 4.459], [5.687, 0.103, 6.465], [3.655, 11.287, 8.365], [6.712, 1.07, 0.859], [2.149, 3.836, 9.676], [4.231, 4.676, 11.181]], "Si": [[0.901, 7.812, 2.832], [1.66, 6.547, 5.42], [7.812, 2.718, 7.658], [7.368, 9.907, 9.392], [10.878, 8.915, 11.148], [10.233, 2.544, 10.848], [4.878, 7.859, 1.56], [8.965, 9.688, 2.028], [10.039, 6.082, 2.162], [3.814, 10.873, 2.109], [3.925, 6.184, 0.205], [1.35, 10.561, 3.849], [0.075, 0.26, 10.763], [0.863, 9.203, 6.706], [5.89, 3.189, 4.059], [3.582, 3.442, 10.336], [9.857, 1.927, 5.58], [10.114, 9.998, 8.535], [4.979, 10.634, 7.581], [10.356, 1.424, 8.415], [3.615, 4.323, 5.701], [10.597, 4.643, 4.535], [0.662, 3.977, 9.055], [7.576, 7.362, 3.132], [9.951, 5.38, 10.66]]}}, "structure_relaxed_by_dft": {"cubic_cell_side_angstrom": 11.473, "positions_angstrom": {"B": [[5.95, 1.328, 1.967], [5.091, 3.171, 7.93], [7.894, 5.448, 8.856], [3.013, 10.251, 7.81], [7.86, 5.321, 4.64], [7.749, 7.175, 9.594], [7.281, 11.339, 0.439], [2.709, 1.018, 11.414], [1.12, 4.188, 6.192], [10.405, 0.187, 3.638], [5.96, 1.469, 6.323], [1.5, 7.221, 0.14]], "N": [[8.713, 6.098, 9.893], [10.477, 1.208, 0.238], [0.532, 5.264, 5.349], [6.213, 2.336, 7.493], [11.086, 2.681, 9.383], [10.871, 11.458, 9.185]], "O": [[4.411, 3.941, 7.034], [1.273, 10.026, 5.378], [3.061, 0.006, 0.795], [2.84, 11.001, 3.403], [6.25, 7.8, 2.369], [9.926, 10.834, 2.691], [4.219, 9.345, 1.808], [0.293, 10.283, 11.459], [9.172, 5.258, 5.063], [6.021, 2.567, 2.574], [7.298, 6.581, 4.488], [4.723, 3.165, 9.234], [0.293, 0.348, 3.788], [8.771, 1.748, 8.649], [8.567, 10.25, 8.317], [1.203, 7.657, 6.555], [8.519, 2.56, 6.238], [3.495, 2.149, 11.314], [1.568, 0.935, 10.68], [0.73, 4.111, 7.49], [6.989, 6.487, 8.611], [0.85, 9.435, 2.842], [5.015, 7.445, 11.416], [9.812, 8.85, 0.912], [7.147, 4.195, 4.343], [9.504, 3.907, 11.215], [3.09, 5.867, 5.792], [11.358, 5.22, 9.8], [10.193, 8.944, 9.753], [3.935, 9.593, 6.978], [7.369, 11.051, 10.576], [10.751, 3.102, 4.946], [7.588, 8.431, 10.03], [5.939, 1.914, 5.054], [10.73, 1.351, 6.868], [0.515, 7.792, 10.905], [1.819, 7.339, 4.044], [8.475, 6.323, 2.241], [7.712, 10.423, 1.354], [2.512, 6.578, 10.974], [6.024, 9.977, 8.614], [4.501, 3.987, 4.384], [10.555, 4.748, 2.933], [10.814, 9.476, 7.184], [10.474, 6.07, 0.621], [5.096, 0.362, 2.436], [2.202, 3.464, 5.737], [1.73, 9.893, 7.958], [1.51, 7.279, 1.492], [7.977, 4.238, 8.284], [10.854, 7.266, 2.988], [8.461, 8.75, 3.22], [3.978, 6.528, 1.838], [9.541, 0.828, 4.493], [5.715, 0.138, 6.517], [3.694, 11.315, 8.419], [6.732, 1.054, 0.865], [2.154, 3.836, 9.72], [4.216, 4.688, 11.242]], "Si": [[0.889, 7.837, 2.842], [1.651, 6.562, 5.438], [7.844, 2.725, 7.714], [7.407, 9.929, 9.412], [10.913, 8.953, 11.191], [10.276, 2.56, 10.889], [4.889, 7.89, 1.555], [8.993, 9.725, 2.035], [10.072, 6.097, 2.172], [3.818, 10.907, 2.102], [3.926, 6.206, 0.209], [1.349, 10.588, 3.863], [0.078, 0.262, 10.793], [0.882, 9.232, 6.729], [5.898, 3.199, 4.068], [3.602, 3.458, 10.359], [9.876, 1.94, 5.614], [10.162, 10.032, 8.566], [5.015, 10.674, 7.611], [10.391, 1.424, 8.447], [3.598, 4.317, 5.693], [10.613, 4.669, 4.566], [0.671, 3.981, 9.084], [7.597, 7.388, 3.118], [10.014, 5.405, 10.703]]}}, "run_times": ["melt and quench on the learned potential PET-MAD-S 1.6 (with VASP's single points, to correct its pressure), 6 runs (97 to 102 atoms): 6,270 to 7,339 s each on 4 vCPUs (AMD EPYC).", "r²SCAN+rVV10 relaxation in VASP, 6 runs (97 to 102 atoms): 281 to 526 s each on 16 vCPUs (AMD EPYC, Intel Xeon).", "r²SCAN response to a field in VASP, 4 runs (97 atoms): 959 to 1,463 s each on 16 vCPUs (AMD EPYC).", "r²SCAN response to a field in VASP (again, by damped steps, as the Born charges had missed their sum rule), 4 runs (97 atoms): 1,125 to 2,154 s each on 16 vCPUs (AMD EPYC, Intel Xeon).", "r²SCAN+rVV10 force constants in VASP, 4 runs (97 atoms): 374 to 631 s each on 16 vCPUs (AMD EPYC, Intel Xeon).", "r²SCAN+rVV10 elastic constants in VASP, 6 runs (97 to 102 atoms): 507 to 1,353 s each on 16 vCPUs (AMD EPYC, Intel Xeon).", "HSE06 levels in VASP, 4 runs (97 atoms): 107 to 166 s each on 16 vCPUs (AMD EPYC, Intel Xeon).", "r²SCAN optical spectrum in VASP, 4 runs (97 atoms): 411 to 526 s each on 16 vCPUs (AMD EPYC, Intel Xeon)."]}